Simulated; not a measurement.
{"series": "Capture at the levels of Ge_Si–N_Si in silicon", "what_changes": "the charge", "about": "These values are gathered from the members' own records, and the series may have further members that aren't given here. A pair of members is compared in the methods that have both. The methods disagree on it if two put it in opposite orders, each by more than any stated margin, and it's otherwise too close to tell if one is within that margin. Signs are counted likewise. A percentage is null where the mean size is within the margin. Agreement between methods doesn't show that they're right.", "quantities": [{"quantity": "the level above the valence band, in eV", "methods_and_checks": ["DFT, in supercells of 120 to 224 sites, with the screened hybrid HSE06, r²SCAN with 1/ε∞ of exact exchange (DD-r²SCAN), the middle-range hybrid HISS and plain r²SCAN. Each has its own band edges and its own curves, along the line between the two charges' minima. A small v is a vacancy. HSE06's levels passed their lab check, missing 55 measured ones, mostly in Si, Ge and GaN, by 0.13 eV on average (10% of the gap), while HISS's and r²SCAN's failed it. HSE06's differences within a host missed by 0.14 eV, nearly their own mean size, its only three in oxides were about 0.4 eV too shallow, and no gate oxide or silicon nitride was checked."], "members": [{"member": "(+1/0)", "note": "Its own record has further notes.", "HSE06": 0.33, "DD-r²SCAN": 0.21, "HISS": 0.4, "r²SCAN": 0.04}, {"member": "(0/-1)", "HSE06": 0.88, "DD-r²SCAN": 0.87, "HISS": 1.16, "r²SCAN": 0.63}], "agreement": {"margin": 0.03, "all methods": {"on_each_member's_sign": {"agree": 2, "disagree": 0}, "on_each_pair's_order": {"disagree": 0}}, "DD-r²SCAN against HSE06": {"on_each_member's_sign": {"agree": 2, "disagree": 0}, "on_each_pair's_order": {"disagree": 0}, "mean_difference": -0.065, "mean_absolute_difference_as_percent_of_the_mean_size": 10.7, "mean_absolute_difference_in_changes_between_members_as_percent_of_their_mean_size": 20.0}, "HISS against HSE06": {"on_each_member's_sign": {"agree": 2, "disagree": 0}, "on_each_pair's_order": {"disagree": 0}, "mean_difference": 0.175, "mean_absolute_difference_as_percent_of_the_mean_size": 28.9, "mean_absolute_difference_in_changes_between_members_as_percent_of_their_mean_size": 38.2}, "r²SCAN against HSE06": {"on_each_member's_sign": {"agree": 2, "disagree": 0}, "on_each_pair's_order": {"disagree": 0}, "mean_difference": -0.27, "mean_absolute_difference_as_percent_of_the_mean_size": 44.6, "mean_absolute_difference_in_changes_between_members_as_percent_of_their_mean_size": 7.3}}}, {"quantity": "the mean of the two charges' relaxation energies, in eV", "methods_and_checks": ["DFT, in supercells of 120 to 224 sites, with the screened hybrid HSE06, r²SCAN with 1/ε∞ of exact exchange (DD-r²SCAN), the middle-range hybrid HISS and plain r²SCAN. Each has its own band edges and its own curves, along the line between the two charges' minima. A small v is a vacancy. These missed their lab check: 20 in HSE06, mostly in GaN, were too large by 0.17 eV on average (53% of their mean), as an offset and not a factor, though changes within a host were good to 28%."], "members": [{"member": "(+1/0)", "note": "Its own record has further notes.", "HSE06": 0.34, "DD-r²SCAN": 0.34, "HISS": 0.43, "r²SCAN": 0.27}, {"member": "(0/-1)", "HSE06": 0.28, "r²SCAN": 0.22}]}, {"quantity": "the classical barrier to capturing a hole, in eV, where the level is in the gap and the curves give one under 2.5", "methods_and_checks": ["DFT, in supercells of 120 to 224 sites, with the screened hybrid HSE06, r²SCAN with 1/ε∞ of exact exchange (DD-r²SCAN), the middle-range hybrid HISS and plain r²SCAN. Each has its own band edges and its own curves, along the line between the two charges' minima. A small v is a vacancy. These missed their lab check: half of 16 in HSE06 were 0.12 to 2.3 eV where the measured activation energy is under 0.09, so a high one doesn't show that the real capture is slow."], "members": [{"member": "(+1/0)", "note": "Its own record has further notes.", "HSE06": 0.03, "DD-r²SCAN": 0.0, "r²SCAN": 0.05}, {"member": "(0/-1)", "note": "HSE06's, DD-r²SCAN's, HISS's and r²SCAN's rest on an extended curve."}]}]}